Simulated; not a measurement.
{"formula": "K2MnSnF6", "space_group": "R-3", "property": "relaxed structure and formation energy", "method": {"name": "r²SCAN+U (U = 1.7 eV on Mn)", "program": "dft", "known_error": "On oxides and halides with a U in our tests, it missed measured formation enthalpies by 0.03 eV per atom and volumes by 1% on average. Its competing phases and elements may have used any of our builds. Put on one zero, their energies agreed within 0.13 meV per atom in nine of ten, but about one magnetic run in fifty ended in another state."}, "notes": ["A learned potential took the relaxation's first steps, and DFT finished it. No distortion of lower symmetry was looked for, except any that an order of spins or orbitals brings, so the crystal may be unstable against one.", "The values with spin–orbit coupling rest on a further run, with no atom moved and the spins started along c. All the others leave it out.", "The hull is built from a list of measured and predicted phases of these elements, in the same method. Most of those were relaxed by a learned potential and then loosely by DFT, which in a few left the potential's cell as it was.", "The energies of the metals with a U, and of O₂, F₂ and Cl₂, each have a shift that is fitted to measured formation enthalpies.", "In our tests on fluorides of Cr and Co, the method favoured the metal's higher valence by about 0.2 eV per metal atom, which bears on the energy above the hull.", "The formation energy is relative to bcc K, Mn's fitted energy, grey Sn and F₂'s fitted energy.", "Our list of phases has no other structure of this formula, so none was compared.", "Its gap is called direct or indirect in the zone of the magnetic cell, which is twice as large as the crystal's primitive cell and folds its bands.", "In our tests on five chlorides and bromides, the gap in r²SCAN with a U was up to 1.5 eV too narrow. We have tested no fluoride, whose gap may be several eV too narrow.", "r²SCAN+U can choose the wrong magnetic order, or give one to a crystal that really has none."], "values": {"formation_energy_eV_per_atom": -2.785, "energy_above_hull_meV_per_atom": 95, "band_gap_eV": 3.25, "gap_is_direct": false, "least_direct_gap_eV": 3.3, "density_g_per_cm3": 3.64, "volume_Å3_per_atom": 16.71, "magnetic_order": "antiferromagnetic", "kind_of_order_is_decided_in_this_method": true, "net_moment_μB_per_formula_unit": 0.0, "formation_energy_with_spin_orbit_eV_per_atom": -2.781, "band_gap_with_spin_orbit_eV": 3.22, "dimensions_of_bonding": 3, "is_polar": false, "nearest_neighbours_Å": {"Mn–F": 2.12, "Sn–F": 2.37, "K–F": 2.66}, "neighbours": {"K": "9 F (3 at 2.66, 3 at 2.92 and 3 at 3.26 Å) [3 more F at 3.63 Å]", "Mn": "6 F at 2.12 Å [MnF₆ octahedron]", "Sn": "6 F at 2.37 Å [SnF₆ octahedron, angles 85 to 95°]", "F": "1 Mn at 2.12 Å, 1 Sn at 2.37 Å (Mn–F–Sn 155°) and 3 K (1 at 2.66, 1 at 2.92 and 1 at 3.26 Å)"}, "shortest_distances_of_other_pairs_Å": {"K–Mn": 3.56, "K–Sn": 3.79}, "lowest_mixture_of_other_formulas": [{"formula": "KSnF3", "space_group": "P-1", "share_of_atoms": 0.5, "formation_energy_eV_per_atom": -2.724, "structure_is_from": "the Materials Project"}, {"formula": "KMnF3", "space_group": "I4/mcm", "share_of_atoms": 0.5, "formation_energy_eV_per_atom": -3.037, "structure_is_from": "the Materials Project"}], "energy_above_that_mixture_meV_per_atom": 95}, "structure": {"cell": {"a": 6.274, "c": 14.706}, "sites": [["K", "6c", 0, 0, 0.2418], ["Mn", "3a", 0, 0, 0], ["Sn", "3b", 0, 0, 0.5], ["F", "18f", 0.0266, 0.4358, 0.7491]], "relaxed_in": "r²SCAN+U (U = 1.7 eV on Mn)", "before_relaxation": {"source": "a calculated one from the Alexandria database", "space_group": "R-3", "cell": {"a": 6.342, "c": 15.063}, "sites": [["K", "6c", 0, 0, 0.2426], ["Mn", "3a", 0, 0, 0], ["Sn", "3b", 0, 0, 0.5], ["F", "18f", 0.0244, 0.4363, 0.7484]]}}, "notes_on_the_results": {"notes": ["Through its 6 F, Mn shares corners with 6 Sn. Through its 6 F, Sn shares corners with 6 Mn. That count leaves out K.", "Occupations of the d shells' natural orbitals, out of 1 for each spin, with U = 1.7 eV on Mn: Mn, majority 1.00 × 3, 0.99 × 2 and minority 0.07 × 2, 0.02 × 3."]}, "run_times": {"relaxation_and_ground_state": ["The learned potential PET-OMat, first guess at the structure, which DFT may not use (10 atoms): 9 s on 4 vCPUs (AMD EPYC).", "r²SCAN+U single point, 5 runs (spin-polarised): from 4 s (10 atoms, 50 k-points, light settings) to 9 s (10 atoms, 6×6×6 k-mesh) on 4 vCPUs (AMD EPYC), summing to 29 s.", "r²SCAN+U single point, 3 runs (20 atoms, spin-polarised): from 6 s (32 k-points, light settings) to 12 s (108 k-points) on 16 vCPUs (AMD EPYC), summing to 24 s.", "r²SCAN+U relaxation (10 atoms, 4×4×4 k-mesh, spin-polarised, 5 steps): 5 s on 16 vCPUs (AMD EPYC).", "r²SCAN+U single point with band energies, 4 runs (20 atoms, spin-polarised): from 7 s (24 k-points, bands at 12 k-points) to 23 s (108 k-points, bands at 115 k-points) on 16 vCPUs (AMD EPYC), summing to 56 s.", "r²SCAN+U+SOC single point with band energies (20 atoms, 24 k-points, bands at 12 k-points): 16 s on 16 vCPUs (AMD EPYC).", "Together these used 29 vCPU-minutes."]}}